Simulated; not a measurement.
{"formula": "Sr9Bi3N2", "space_group": "P-3m1", "property": "electric field gradients and quadrupole couplings", "method": {"name": "r²SCAN+rVV10", "program": "dft", "known_error": "In our tests on 74 crystals, 83 quadrupole couplings of various elements lay typically 10% from the measured ones, and within 25% four times in five, though small ones can be far off."}, "notes": ["The gradients are for atoms at rest. Vzz is the tensor's principal value of largest size. A coupling is the size of eQVzz/h, for the isotope's tabulated quadrupole moment Q (Stone, IAEA, INDC(NDS)-0833, 2021, and for Bi arXiv:2503.19488). A site's number counts its element's sites in the structure's order. The gradients are calculated with harder PAW data than usual, which can change the gradients at elements other than Bi by about a tenth.", "Spin–orbit coupling is left out, which can move the gradients at and beside Bi. In our tests it moved some heavy elements' by next to nothing, and Bi's in Bi₂Se₃ by over half."], "caution": "Some of these results are doubtful; see the notes after them.", "values": {"sites": {"Sr1": {"Vzz_1e21_V_per_m2": -17.0, "asymmetry": 0.01, "isotope": "87Sr", "quadrupole_coupling_size_MHz": 125, "highest_NQR_line_MHz": 20.8}, "Sr2": {"Vzz_1e21_V_per_m2": -12.6, "asymmetry": 0.01, "isotope": "87Sr", "quadrupole_coupling_size_MHz": 92.8, "highest_NQR_line_MHz": 15.5}, "Bi1": {"Vzz_1e21_V_per_m2": 2.09, "asymmetry": 0.0, "Vzz_axis": "along c", "isotope": "209Bi", "quadrupole_coupling_size_MHz": 21.3, "highest_NQR_line_MHz": 3.55}, "Bi2": {"Vzz_1e21_V_per_m2": -0.78, "asymmetry": 0.0, "Vzz_axis": "along c", "isotope": "209Bi", "quadrupole_coupling_size_MHz": 7.97, "highest_NQR_line_MHz": 1.33}, "N": {"Vzz_1e21_V_per_m2": 0.11, "asymmetry": 0.0, "isotope": "14N", "quadrupole_coupling_size_MHz": 0.052, "highest_NQR_line_MHz": 0.039}}}, "structure": {"cell": {"a": 7.443, "c": 9.118}, "sites": [["Sr", "3e", 0.5, 0, 0], ["Sr", "6i", 0.1729, 0.8271, 0.3244], ["Bi", "1a", 0, 0, 0], ["Bi", "2d", "1/3", "2/3", 0.666], ["N", "2d", "1/3", "2/3", 0.1684]], "relaxed_in": "r²SCAN+rVV10", "starting_structure": "a calculated one from the Alexandria database"}, "ground_state": {"method": "r²SCAN+rVV10", "program": "dft", "energy_above_hull_meV_per_atom": 46, "magnetic_order": "none"}, "notes_on_the_results": {"notes": ["At Bi1, a coarser mesh of k-points changes the gradient by 8%.", "At Bi2, a coarser mesh of k-points changes the gradient by 21%.", "By Löwdin's projections, Bi1's p orbital along the axis of Vzz holds 1.28 electrons, and the two across it 1.28 each on average; Bi2's p orbital along the axis of Vzz holds 1.28 electrons, and the two across it 1.28 each on average. These counts move charge from anions to cations, so they compare only between sites with like neighbours, and to about 0.03 electron. In our tests an imbalance of under 0.2 electron followed the gradient poorly.", "At Sr1, Sr2 and N, a coarser mesh of k-points may change the gradient by up to a quarter, or by 0.04 × 10²¹ V/m² where it is small."]}, "run_times": {"this_property": ["r²SCAN+rVV10 single point with electric field gradients, 2 runs (14 atoms, 800 eV cutoff): 34 s (288 k-points) and 36 s (525 k-points) on 16 vCPUs (AMD EPYC).", "r²SCAN+rVV10 single point (14 atoms, 288 k-points): 16 s on 16 vCPUs (AMD EPYC).", "Together these used 23 vCPU-minutes."]}}